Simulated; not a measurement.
{"formula": "Sr3Zn2", "space_group": "P4/mbm", "property": "orbital make-up of the electronic states", "method": {"name": "r²SCAN, with Löwdin's projections of the states", "program": "our DFT code", "known_error": "In our tests on 61 crystals, our DFT code and VASP agreed within 0.05 eV on a centre and 1 point on a share nine times in ten, but another choice of orbitals often changes a share by 10 to 60% of itself, and typically moves a centre by 0.1 eV, or by 0.3 for an early metal's d and 0.7 for a metal's p."}, "notes": ["Our DFT code projects the states on free atoms' orbitals, made orthogonal by Löwdin's method, and our own script averages over energy, so counts and shares are approximate.", "A shell's centre is the mean energy of the middle 80% of its filled states, over all its element's atoms, and its marks are the means around their 10% and 90% points. Its count includes its share of the bonds, so a formally empty shell has one too.", "In our tests against measurement (in arXiv:1505.05245 and arXiv:2007.11150), r²SCAN put the d states of Zn and Cd 1.6 to 3.2 eV too high.", "Energies are from the Fermi level, and states are counted down to −17 eV. A shell may have gaps between its marks, so its centre is a mean and needn't be a level. Weight in a distant band can pull a mark far out, and the centre too.", "Densities of states are of both spins, and are converged to about 5%, except beside narrow peaks and in dips. Those at the Fermi level are averaged over about 0.1 eV, so beside a steep edge they take in its tail.", "The rest of the states lies in shells that aren't named, such as most elements' outer s, or in no orbital, as between the atoms. Most metals' empty p shells aren't projected on, so their neighbours' counts and shares take in part of that weight.", "The empty d shell of Sr is projected on for the shares, and not for the counts.", "The d shell of Sr is wide enough to take in part of the neighbours' states, so its weight at the Fermi level can be too high."], "structure": {"cell": {"a": 8.336, "c": 5.05}, "sites": [["Sr", "2a", 0, 0, 0], ["Sr", "4h", 0.1699, 0.6699, 0.5], ["Zn", "4g", 0.3914, 0.8914, 0]], "relaxed_in": "r²SCAN", "starting_structure": "a calculated one from the Alexandria database"}, "values": {"filled_shells": {"Zn 3d": {"electrons_per_atom": 10.0, "centre_eV": -7.32, "lower_mark_eV": -7.6, "upper_mark_eV": -7.1}}, "states_at_the_fermi_level_per_eV_per_atom": 0.92, "mean_states_per_eV_per_atom_in_ranges_from_the_fermi_level": {"−1.5 to 0 eV": 0.59, "−0.3 to 0 eV": 0.84, "0 to 0.3 eV": 1.1, "0 to 1.5 eV": 0.92}, "shares_at_the_fermi_level_percent": {"Sr 4d": 67, "the rest": 33}, "states_at_the_fermi_level_per_eV_per_atom_of_its_element": {"Sr 4d": 1.02, "Zn 3d": 0.005}}, "ground_state": {"method": "r²SCAN", "program": "our DFT code", "energy_above_hull_meV_per_atom": 25, "magnetic_order": "none"}, "notes_on_the_results": {"notes": ["Within 1.5 eV of the Fermi level the density of states, per eV and atom and averaged over about 0.1 eV, is highest (1.22) at +1.00 eV. It stays above half of that from −0.58 to +1.18 eV. Within 1.5 eV of the Fermi level it is lowest (0.19) at −1.30 eV."]}, "run_times": {"this_property": ["Our DFT code, r²SCAN single point with density of states, 2 runs (10 atoms, 175 k-points, 832-point k-mesh for the density of states): 16 to 19 s each on 16 vCPUs (AMD EPYC).", "Of these, the runs added for the analysis of the shells (methods run: r²SCAN) used 4.3 vCPU-minutes.", "Of these, the runs added for the analysis of the Fermi level (methods run: r²SCAN) used 5.1 vCPU-minutes.", "A calculation may also rest on runs that weren't added for it."]}}